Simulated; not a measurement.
{"formula": "Ca2Au3InGa4", "space_group": "P-4m2", "property": "relaxed structure and formation energy", "method": {"name": "r²SCAN", "program": "our DFT code", "known_error": "On alloys and other crystals with few anions or none in our tests, it missed measured formation enthalpies by 0.05 eV per atom and volumes by 1.5% on average. Its competing phases and elements may have used any of our builds. Put on one zero, their energies agreed within 0.13 meV per atom in nine of ten, but about one magnetic run in fifty ended in another state."}, "notes": ["A learned potential took the relaxation's first steps, and DFT finished it. No distortion of lower symmetry was looked for, except any that an order of spins or orbitals brings, so the crystal may be unstable against one.", "The values with spin–orbit coupling rest on a further run, with no atom moved. All the others leave it out. In our tests on six compounds, our DFT code and VASP differed by 0.01 eV per atom on average in the coupling's effect on the formation energy.", "The hull is built from a list of measured and predicted phases of these elements, in the same method. Most of those were relaxed by a learned potential and then loosely by DFT, which in a few left the potential's cell as it was.", "In our tests the cohesive energies of 22 transition metals missed by 0.4 eV per atom on average, and a compound carries its elements' errors in proportion.", "The states at the Fermi level are averaged over about 0.1 eV.", "A label such as Au1 counts that element's sites, in the structure's order.", "The formation energy is relative to fcc Ca, fcc Au, tetragonal In and α-Ga.", "Our list of phases has no other structure of this formula, so none was compared."], "structure": {"cell": {"a": 4.285, "c": 11.303}, "sites": [["Ca", "2g", 0, 0.5, 0.2563], ["Au", "1a", 0, 0, 0], ["Au", "2g", 0, 0.5, 0.6318], ["In", "1b", 0.5, 0.5, 0], ["Ga", "1c", 0.5, 0.5, 0.5], ["Ga", "1d", 0, 0, 0.5], ["Ga", "2g", 0, 0.5, 0.8529]], "relaxed_in": "r²SCAN", "before_relaxation": {"source": "a calculated one from the Alexandria database", "space_group": "P-4m2", "cell": {"a": 4.328, "c": 11.473}, "sites": [["Ca", "2g", 0, 0.5, 0.2578], ["Au", "1a", 0, 0, 0], ["Au", "2g", 0, 0.5, 0.6324], ["In", "1b", 0.5, 0.5, 0], ["Ga", "1c", 0.5, 0.5, 0.5], ["Ga", "1d", 0, 0, 0.5], ["Ga", "2g", 0, 0.5, 0.8524]]}}, "values": {"formation_energy_eV_per_atom": -0.569, "energy_above_hull_meV_per_atom": 16, "cohesive_energy_eV_per_atom": 3.39, "band_gap_eV": 0.0, "states_at_fermi_level_per_eV_per_atom": 0.38, "unenhanced_sommerfeld_coefficient_mJ_per_K2_per_mol_of_atoms": 0.89, "density_g_per_cm3": 8.52, "volume_Å3_per_atom": 20.75, "magnetic_order": "none", "formation_energy_with_spin_orbit_eV_per_atom": -0.587, "band_gap_with_spin_orbit_eV": 0.0, "states_at_fermi_level_with_spin_orbit_per_eV_per_atom": 0.38, "dimensions_of_bonding": 3, "is_polar": false, "nearest_neighbours_Å": {"Au–Ga": 2.5, "In–Ga": 2.71, "Ca–Ga": 3.27}, "neighbours": {"Ca": "8 Ga (4 at 3.27 and 4 at 3.49 Å), 6 Au (4 at 3.28 and 2 at 3.60 Å) and 2 In at 3.60 Å", "Au1": "4 Ga at 2.71 Å, 4 In at 3.03 Å and 4 Ca at 3.60 Å [distorted cuboctahedron]", "Au2": "5 Ga (1 at 2.50 and 4 at 2.61 Å) and 4 Ca at 3.28 Å", "In": "4 Ga at 2.71 Å, 4 Au at 3.03 Å and 4 Ca at 3.60 Å [distorted cuboctahedron]", "Ga1 and Ga2": "4 Au at 2.61 Å, 4 Ga at 3.03 Å and 4 Ca at 3.49 Å [distorted cuboctahedron]", "Ga3": "3 Au (1 at 2.50 and 2 at 2.71 Å), 2 In at 2.71 Å and 4 Ca at 3.27 Å"}, "lowest_mixture_of_other_formulas": [{"formula": "Ca2Au3Ga5", "space_group": "Ibam", "share_of_atoms": 0.714, "formation_energy_eV_per_atom": -0.584, "structure_is_from": "Alexandria"}, {"formula": "Ca2Au3In4", "space_group": "Pnma", "share_of_atoms": 0.193, "formation_energy_eV_per_atom": -0.626, "structure_is_from": "the Materials Project"}, {"formula": "CaAuGa3", "space_group": "Cmcm", "share_of_atoms": 0.071, "formation_energy_eV_per_atom": -0.56, "structure_is_by_analogy": true}, {"formula": "AuIn2", "space_group": "Fm-3m", "share_of_atoms": 0.021, "formation_energy_eV_per_atom": -0.312, "structure_is_from": "the Materials Project"}], "energy_above_that_mixture_meV_per_atom": 16}, "notes_on_the_results": {"notes": ["No lower state came from starting with parallel spins."]}, "run_times": {"relaxation_and_ground_state": ["The learned potential PET-MAD, first guess at the structure, which DFT may not use (10 atoms): 11 s on 4 vCPUs (Intel Xeon).", "Our DFT code, r²SCAN single point, 5 runs (10 atoms): from 12 s (144 k-points, light settings) to 20 s (384 k-points) on 4 vCPUs, summing to 81 s.", "Our DFT code, r²SCAN relaxation, 2 runs (10 atoms): 8 s (196 k-points, 4 steps) and 18 s (384 k-points, 6 steps) on 16 vCPUs (AMD EPYC).", "Our DFT code, r²SCAN single point with band energies (10 atoms, 256 k-points, bands at 121 k-points): 19 s on 16 vCPUs (AMD EPYC).", "Our DFT code, r²SCAN single point with density of states (10 atoms, 147 k-points, 1,176-point k-mesh for the density of states): 18 s on 16 vCPUs (AMD EPYC).", "Our DFT code, r²SCAN+SOC single point with density of states (10 atoms, 147 k-points, 1,176-point k-mesh for the density of states): 64 s on 16 vCPUs (AMD EPYC).", "Together these used 40 vCPU-minutes."]}}